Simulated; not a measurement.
{"fragment": "Pt(CH2CHCH)", "formula": "PtC3H4", "face": "Pt(111)", "about": "Part of a network of reactions for the thermal atomic layer deposition of Pt on itself. The slab was cut from the crystal at rev-vdW-DF2's lattice (a = 3.954 Å), and is 6.8 Å thick, with its lowest 50% of atoms held. In rev-vdW-DF2's tests of this slab with Cl, CO and an adatom, a finer k-mesh than the energies' moved an energy of adsorption by up to 0.02 eV (1.5%), a wider cell (where the site was the same) by 0.03 eV (1.7%), and more held layers by 0.04 eV (2.7%), where the percentages are of those energies' mean size.", "method": "Plane-wave PAW DFT. rev-vdW-DF2 made the structures and vibrations, from starts that learned potentials proposed, and r²SCAN+rVV10, optB88-vdW and RPBE are single points on those structures. optB88-vdW is close kin to rev-vdW-DF2, so their agreement shows little, and RPBE has no dispersion, so it binds large fragments too weakly. A star marks what is adsorbed. Each fragment is alone in its cell on a clean face, where a film that grows is crowded and rough. Energies are electronic, with no zero-point energy unless they say so. The slab is Pt76, with its lowest 38 atoms held, in a cell of 1.29 nm² by 25 Å, with a dipole correction. Its k-mesh is 2×2 shifted for structures and 3×3 shifted for energies, which are extrapolated from a Gaussian smearing of 0.2 eV. Each energy had a search for lower electronic states. rev-vdW-DF2's also tested for a magnet, and the other methods have spin only where it found one. Free molecules and solids were relaxed in rev-vdW-DF2 too, in cells and meshes of their own, and each method has one cutoff for them and the slab. Atoms count as bonded within 1.22 times the sum of their covalent radii plus 0.1 Å, and hollows of different stacking aren't told apart. Wavenumbers are with the slab held still, so by the reduced mass the stretch of a bond to one of its atoms is too low, by up to about half where that atom is much the lighter.", "search": "The learned potential PET-MAD relaxed 112 starts, which were made by docking it at random sites. It then tried 64 changes to the lowest. Another learned potential relaxed 144 more starts. DFT relaxed 5 of the proposed structures.", "known_errors": ["Against 9 binding energies of H, O and small molecules on Ru, Rh and Ir, derived from measurements, the mean absolute error was 0.33 eV (29% of the mean size) in rev-vdW-DF2, 0.49 (43%) in r²SCAN+rVV10, 0.33 (29%) in optB88-vdW and 0.29 (25%) in RPBE. In rev-vdW-DF2, all of them were too strong. RPBE's error is mostly that of NH₃ and two alkanes, which it binds too weakly or not at all. In rev-vdW-DF2, 7 differences between them of over 0.2 eV (0.61 on average) were 25% off, and 100% had the right sign. So rev-vdW-DF2 missed our pass mark (0.2 eV and 25%, with differences under 50% off and 85% right in sign). Trends between faces are barely tested. No measured case had a halogen, a precursor or a large ligand, or was on Mo or a compound.", "In all 26 whole reactions that were checked against tabulated enthalpies (of metal halides, carbonyls and RuO₄), all four methods put the way from the gaseous precursor to the film too far uphill, by a mean 1.6 to 1.9 eV a molecule (47% to 57% of the mean size). Their spread doesn't show this error, and how it's shared among the steps is unknown.", "A random 75 early fragments were searched again, about three times as hard and from another seed. In rev-vdW-DF2 that found a state over 0.1 eV lower (3% of a mean formation energy) in 6 of them, by at most 0.8 eV. The larger ones among them had had about 50 to 65 starts on PET-MAD, where later ones have 112."], "formation_energy_eV": {"reaction": "Pt(solid) + 3 CH4(g) → Pt(CH2CHCH)* + 4 H2(g)", "rev-vdW-DF2": 3.15, "r²SCAN+rVV10": 3.25, "optB88-vdW": 3.14, "RPBE": 4.25, "range": "1.11 eV, 32% of their mean size (0.11 eV without RPBE)", "signs": "agree"}, "in_rev-vdW-DF2": {"bonded": "Pt to 3 Pt; C to 1 Pt (×3)", "bonds_to_the_slab_Å": {"Pt1–Pt(s)": [2.56, 2.57, 2.95], "C2–Pt(s)": [2.21], "C4–Pt(s)": [2.27], "C6–Pt(s)": [2.1]}, "own_bonds_Å": {"Pt1–C2": 1.96, "C2–H3": 1.1, "C2–C4": 1.42, "C4–H5": 1.1, "C4–C6": 1.47, "C6–H7": 1.1, "C6–H8": 1.1}, "bader_charge_e": 0.09, "bader_charges_e": {"Pt1": 0.07, "C2": -0.12, "H3": 0.07, "C4": -0.04, "H5": 0.07, "C6": -0.04, "H7": 0.05, "H8": 0.05}, "work_function_eV": {"clean": 5.95, "with_it": 5.23}, "d_band_centre_of_the_bonded_atoms_when_clean_eV": -2.18, "largest_move_of_a_slab_atom_Å": 0.21, "wavenumbers_cm-1": "54 85 124 139 195 303 367 441 521 594 752 803 899 935 1026 1049 1162 1236 1365 1407 2969 2978 3007 3048", "poses_and_their_eV_above_it_on_the_structures_mesh": [["Pt to 3 Pt; C to 1 Pt (×3)", 0.0], ["Pt to 3 Pt; C to 1 Pt (×3)", 0.19], ["Pt to 3 Pt; C to 1 Pt (×2)", 0.21], ["Pt to 3 Pt; C to 2 Pt; C to 1 Pt", 0.27]], "structure_Å": "Pt1 0.00 0.00 2.00; C2 -0.61 -1.84 2.27; H3 0.16 -2.51 2.67; C4 -1.96 -2.30 2.26; H5 -2.12 -3.33 2.60; C6 -3.16 -1.45 2.17; H7 -4.04 -1.91 2.63; H8 -3.00 -0.42 2.51; Pt(s) -1.43 0.50 -0.06; Pt(s) 1.37 -0.74 -0.05; Pt(s) 0.90 2.05 0.08; Pt(s) -1.04 -2.46 0.19; Pt(s) -3.60 -1.29 0.13"}, "run_times": ["a search for a fragment's poses with the learned potential PET-MAD (84 atoms): 541 s on 16 vCPUs (AMD EPYC).", "relaxations with a learned potential, and not DFT (84 atoms): 23 s on one shared H100.", "rev-vdW-DF2 relaxation of a slab, 6 runs (76 to 84 atoms): 85 to 682 s each on 16 vCPUs (AMD EPYC, Intel Xeon).", "rev-vdW-DF2 single point on a slab, with a search for lower electronic states, 3 runs (76 to 84 atoms): 26 to 617 s each on 16 vCPUs (AMD EPYC).", "r²SCAN+rVV10 single point on a slab, with a search for lower electronic states, 2 runs (76 to 84 atoms): 201 to 360 s each on 16 vCPUs (AMD EPYC, Intel Xeon).", "optB88-vdW single point on a slab, with a search for lower electronic states, 2 runs (76 to 84 atoms): 106 to 110 s each on 16 vCPUs (AMD EPYC, Intel Xeon).", "RPBE single point on a slab, with a search for lower electronic states, 2 runs (76 to 84 atoms): 61 to 88 s each on 16 vCPUs (AMD EPYC, Intel Xeon).", "rev-vdW-DF2 force constants of an adsorbate by finite differences in the DFT code, 2 runs (84 atoms): 788 to 1,600 s each on 16 vCPUs (Intel Xeon)."]}